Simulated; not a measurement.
{"formula": "GaTi2S4", "space_group": "Fd-3m", "property": "Bader charges", "method": {"name": "r²SCAN, with Bader's analysis of the density", "program": "our DFT code", "known_error": "In our tests on over 100 crystals, our DFT code's and VASP's mean charges of an element differed by 0.01 e in the median, and by about 0.3 e at most, in perchlorates, where our DFT code's match a calculation with all the electrons."}, "notes": ["A Bader charge is not an oxidation state: in a salt it's usually smaller, and in an alloy it also counts how the atoms share the space.", "Our own script averages the atoms' charges, and gives any maximum of the density on a bond between two like atoms of a non-metal or metalloid to those atoms.", "Electrons between the atoms, as in an electride, count as an atom's unless the density has a maximum there.", "The remaining notes are on the crystal's structure and ground state.", "Without a U, r²SCAN can turn an insulating sulfide or selenide with moments into a metal, as r²SCAN did GaV₄S₈ in our tests, though most such metals had no gap in HSE06 either.", "r²SCAN can give a metal moments that are too large, or that the real one lacks, and can choose the wrong order."], "caution": "The crystal's structure or ground state is in some doubt; see the notes after the results.", "structure": {"origin_choice": 2, "cell": {"a": 10.176}, "sites": [["Ga", "8a", 0.125, 0.125, 0.125], ["Ti", "16d", 0.5, 0.5, 0.5], ["S", "32e", 0.2552, 0.2552, 0.2552]], "relaxed_in": "r²SCAN", "starting_structure": "a calculated one from the Alexandria database"}, "values": {"mean_charges_e": {"Ga": 1.29, "Ti": 1.64, "S": -1.14}, "mean_basin_volumes_Å3": {"Ga": 13.1, "Ti": 10.0, "S": 24.7}}, "ground_state": {"method": "r²SCAN", "program": "our DFT code", "energy_above_hull_meV_per_atom": 54, "magnetic_order": "antiferromagnetic"}, "notes_on_the_results": {"notes": ["The remaining notes are on the crystal's structure and ground state.", "In its magnetic order, a distortion shifts atoms by up to 0.06 Å, which is averaged out in the structure that is given."]}, "run_times": {"this_property": ["Our DFT code, r²SCAN single point with Bader charges (28 atoms, 216 k-points, spin-polarised): 4.3 min on 16 vCPUs (Intel Xeon)."]}}